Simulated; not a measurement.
{"material": "amorphous Ge₂₉Sb₂₀Se₅₁", "nominal_atomic_percent": {"Ge": 29.0, "Sb": 20.0, "Se": 51.0}, "how_its_cells_were_made": "A learned potential (a NEP) cooled 6 melts of about 100 atoms (starting temperature 1200 K) at 0.7 K/ps, under 0.3 GPa, and another, PET-MAD, annealed them. VASP, in r²SCAN+rVV10 without spin, then relaxed each glass's atoms and volume at 0 K. The melts were cooled under a load, which was chosen to bring six trial glasses near their measured densities. So fast a quench leaves more disorder than a real glass has, and the composition may really crystallise or unmix.", "cell": "Number 3 of 6. One cell's values scatter about the glass's.", "atoms_in_the_cell": {"Ge": 29, "Sb": 20, "Se": 51}, "structure": {"method": "A learned potential's quench, last relaxed in r²SCAN+rVV10 by our DFT code.", "cubic_cell_side_angstrom": 14.194, "positions_angstrom": {"Ge": [[8.02, 7.7, 9.37], [10.31, 2.28, 8.11], [2.81, 2.83, 5.6], [8.86, 13.23, 7.28], [11.36, 10.39, 5.98], [8.14, 5.19, 1.42], [0.98, 1.08, 11.64], [7.26, 7.76, 6.3], [9.2, 4.85, 9.83], [0.07, 11.34, 9.98], [13.25, 8.81, 6.64], [13.5, 6.59, 12.94], [5.46, 9.19, 0.9], [13.33, 13.69, 4.68], [2.54, 4.3, 11.35], [13.75, 2.17, 4.94], [0.46, 13.83, 0.9], [13.19, 3.56, 10.32], [8.74, 8.53, 0.63], [8.82, 11.74, 13.5], [6.1, 13.15, 4.47], [3.93, 6.36, 5.18], [11.09, 9.74, 9.66], [5.67, 11.66, 0.88], [1.65, 13.02, 10.9], [8.02, 1.48, 5.97], [12.04, 2.68, 12.33], [11.32, 7.07, 3.36], [0.36, 5.62, 4.61]], "Sb": [[5.43, 13.14, 12.82], [6.52, 1.93, 0.05], [1.61, 12.84, 6.79], [7.23, 8.94, 2.9], [1.62, 11.46, 1.77], [1.34, 8.91, 10.13], [6.9, 2.81, 3.82], [1.5, 8.93, 5.25], [5.02, 1.97, 11.73], [7.04, 10.99, 11.67], [3.52, 5.38, 0.48], [0.0, 3.16, 1.37], [2.81, 2.34, 13.46], [3.04, 11.55, 12.63], [12.06, 10.63, 2.26], [3.04, 8.21, 1.35], [4.54, 6.38, 8.98], [4.2, 8.69, 3.95], [5.36, 12.12, 7.69], [8.81, 0.75, 11.15]], "Se": [[2.6, 10.43, 7.08], [0.5, 8.72, 12.57], [9.13, 3.4, 2.6], [7.26, 11.49, 5.73], [9.67, 3.05, 12.03], [3.58, 6.3, 12.24], [12.09, 11.38, 11.04], [7.97, 11.89, 1.55], [7.85, 0.33, 3.6], [0.84, 5.64, 0.73], [4.78, 0.01, 6.11], [10.47, 9.99, 13.92], [10.76, 0.3, 9.37], [7.23, 6.35, 3.28], [6.82, 5.96, 10.49], [6.81, 8.61, 13.16], [13.77, 11.55, 0.12], [3.46, 4.52, 3.82], [4.53, 12.28, 2.93], [0.63, 3.89, 6.46], [13.54, 12.29, 7.9], [13.05, 8.28, 1.93], [11.06, 12.55, 4.98], [3.47, 4.07, 9.1], [2.19, 6.84, 6.8], [4.42, 1.54, 1.44], [12.44, 6.71, 5.65], [1.65, 1.53, 3.81], [13.0, 0.53, 12.63], [11.95, 3.79, 0.19], [9.54, 8.51, 11.03], [6.39, 9.04, 8.35], [0.28, 5.52, 10.77], [12.63, 8.12, 8.9], [9.81, 6.44, 0.25], [2.96, 13.66, 8.97], [6.57, 4.57, 13.94], [3.74, 9.94, 10.75], [10.23, 9.22, 4.15], [0.13, 11.3, 3.93], [9.21, 6.74, 7.57], [0.4, 1.92, 9.42], [12.84, 4.05, 3.4], [7.15, 13.24, 9.15], [9.77, 10.57, 7.85], [12.76, 0.23, 2.37], [9.93, 13.81, 13.26], [10.43, 2.06, 5.79], [8.1, 2.96, 8.68], [5.75, 5.66, 6.68], [11.72, 4.19, 8.54]]}}, "density": {"method": "The volume that VASP's r²SCAN+rVV10 gave after the learned potential's quench.", "known_error": "It was about 4% under the measured density in 32 chalcogenide glasses and films.", "g_per_cm3": 4.98}, "thermal_conductivity": {"method": "Calculated by the harmonic theory of Allen and Feldman, in r²SCAN+rVV10 without spin, by our plane-wave PAW DFT code. That relaxed the cell's atoms again at its volume, to 0.003 eV/Å, and found its force constants by perturbation theory, at 300 eV and Γ. They were interpolated to 4×4×4 wavevectors, with the long-ranged forces of the Born charges. A mode's diffusivity sums its couplings to the others by the heat flux, and we gave that sum's delta function a Gaussian's standard deviation of 0.37 meV, which is four spacings of the lower half of the modes. The modes have Bose–Einstein statistics, and the structure is frozen at every temperature. Anharmonicity, the long free paths of sound waves, any electrons' heat and a film's interfaces are left out.", "known_error": "It usually reads low, and it failed its check on changes. For about 35 chalcogenide glasses and films at room temperature, it gave a median of about 0.75 of the measured value, and 0.6 to 1.15 for eight in ten. Most bulk selenides read about 0.7, as did Ge₂Sb₂Te₅, the best-measured film, while one laboratory's films and two Te-rich glasses mostly read high. It followed the changes among bulk Ge–Ga–Se glasses, but among like tellurides it did worse than assuming none. Other temperatures are unchecked, and many such glasses soften or crystallise below 600 K.", "at_300_k_w_per_m_k": 0.177, "along_x_y_and_z_at_300_k_w_per_m_k": [0.171, 0.2, 0.159], "by_temperature_w_per_m_k": {"100 K": 0.16, "150 K": 0.169, "200 K": 0.173, "250 K": 0.175, "300 K": 0.177, "400 K": 0.178, "500 K": 0.178, "600 K": 0.179}}, "dielectric_response": {"method": "Perturbation theory in r²SCAN+rVV10 by our DFT code, on one shifted k-point, with the ions' part from the harmonic modes at Γ. One soft mode can dominate that part in a cell.", "known_error": "These weren't checked against measurements, and defect levels in a quenched cell's gap can inflate them. In 99 chalcogenide cells the electronic constant was a median 6% above that of a method in VASP, and the static one 9%. In this cell, the program warned that the k-points may be too few for this response.", "electronic_dielectric_constant": 14.4, "static_dielectric_constant": 41.8, "mean_born_charges_e": {"Ge": 2.17, "Sb": 1.96, "Se": -2.0}}, "run_times": ["r²SCAN+rVV10 relaxation, perturbation theory with a field and Allen–Feldman sums in our DFT code (100 atoms): 1,026 s on 16 vCPUs (AMD EPYC)."]}